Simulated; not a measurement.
{"formula": "Hf2Zr4Ti", "space_group": "C2/m", "property": "relaxed structure and formation energy", "method": {"name": "r²SCAN", "program": "dft", "known_error": "On alloys and other crystals with few anions or none in our tests, it missed measured formation enthalpies by 0.05 eV per atom and volumes by 1.5% on average. Its competing phases and elements may have used any of our builds. Put on one zero, their energies agreed within 0.13 meV per atom in nine of ten, but about one magnetic run in fifty ended in another state."}, "notes": ["A learned potential took the relaxation's first steps, and DFT finished it. No distortion of lower symmetry was looked for, except any that an order of spins or orbitals brings, so the crystal may be unstable against one.", "The values with spin–orbit coupling rest on a further run, with no atom moved and the spins started along c. All the others leave it out.", "The hull is built from a list of measured and predicted phases of these elements, in the same method. Most of those were relaxed by a learned potential and then loosely by DFT, which in a few left the potential's cell as it was.", "In our tests the cohesive energies of 22 transition metals missed by 0.4 eV per atom on average, and a compound carries its elements' errors in proportion.", "The states at the Fermi level are averaged over about 0.1 eV.", "A label such as Zr1 counts that element's sites, in the structure's order.", "The formation energy is relative to hcp Hf, ω-Zr (lower in r²SCAN than its usual form) and ω-Ti (lower in r²SCAN than its usual form).", "Our list of phases has no other structure of this formula, so none was compared.", "r²SCAN can give a metal moments that are too large, or that the real one lacks, and can choose the wrong order."], "structure": {"cell": {"a": 10.513, "b": 3.19, "c": 9.325, "beta": 94.68}, "sites": [["Hf", "4i", 0.1425, 0, 0.5666], ["Zr", "4i", 0.2928, 0, 0.1399], ["Zr", "4i", 0.4289, 0, 0.7219], ["Ti", "2a", 0, 0, 0]], "relaxed_in": "r²SCAN", "before_relaxation": {"source": "a calculated one from the Alexandria database", "space_group": "C2/m", "cell": {"a": 10.498, "b": 3.161, "c": 9.375, "beta": 94.96}, "sites": [["Hf", "4i", 0.1422, 0, 0.5668], ["Zr", "4i", 0.2929, 0, 0.1399], ["Zr", "4i", 0.4293, 0, 0.7228], ["Ti", "2a", 0, 0, 0]]}}, "values": {"formation_energy_eV_per_atom": 0.091, "energy_above_hull_meV_per_atom": 117, "cohesive_energy_eV_per_atom": 5.65, "band_gap_eV": 0.0, "states_at_fermi_level_per_eV_per_atom": 1.37, "unenhanced_sommerfeld_coefficient_mJ_per_K2_per_mol_of_atoms": 3.22, "density_g_per_cm3": 8.2, "volume_Å3_per_atom": 22.26, "magnetic_order": "antiferromagnetic", "kind_of_order_is_decided_in_this_method": true, "net_moment_μB_per_formula_unit": 0.0, "formation_energy_with_spin_orbit_eV_per_atom": 0.089, "band_gap_with_spin_orbit_eV": 0.0, "states_at_fermi_level_with_spin_orbit_per_eV_per_atom": 1.37, "dimensions_of_bonding": 3, "is_polar": false, "nearest_neighbours_Å": {"Zr–Ti": 3.07, "Hf–Hf": 3.11}, "neighbours": {"Hf": "5 Hf (2 at 3.11, 1 at 3.15 and 2 at 3.19 Å) and 7 Zr at 3.16 to 3.23 Å [cuboctahedron]", "Zr1": "3 Ti (2 at 3.07 and 1 at 3.24 Å), 7 Zr at 3.10 to 3.19 Å and 2 Hf at 3.19 Å [cuboctahedron]", "Zr2": "2 Ti at 3.08 Å, 5 Zr (1 at 3.10, 2 at 3.18 and 2 at 3.19 Å) and 5 Hf (2 at 3.16, 2 at 3.20 and 1 at 3.23 Å) [cuboctahedron]", "Ti": "10 Zr (4 at 3.07, 4 at 3.08 and 2 at 3.24 Å) and 2 Ti at 3.19 Å [cuboctahedron]"}, "lowest_mixture_of_other_formulas": [{"formula": "HfZr2", "space_group": "P6/mmm", "share_of_atoms": 0.857, "formation_energy_eV_per_atom": -0.03, "structure_is_from": "OQMD"}, {"formula": "Ti", "share_of_atoms": 0.143}], "energy_above_that_mixture_meV_per_atom": 117}, "run_times": {"relaxation_and_ground_state": ["The learned potential PET-MAD, first guess at the structure, which DFT may not use (7 atoms): 10 s on 4 vCPUs (Intel Xeon).", "r²SCAN single point, 5 runs (7 atoms): from 12 s (225 k-points, light settings) to 63 s (225 k-points, spin-polarised, light settings) on 4 vCPUs (Intel Xeon), summing to 3.0 min.", "r²SCAN single point, 10 runs (spin-polarised): from 8 s (7 atoms, 288 k-points, light settings) to 1.8 min (14 atoms, 320 k-points) on 16 vCPUs, summing to 6.1 min.", "r²SCAN relaxation, 4 runs (spin-polarised): from 28 s (7 atoms, 288 k-points, 6 steps) to 2.8 min (14 atoms, 320 k-points, 4 steps) on 16 vCPUs, summing to 5.5 min.", "r²SCAN single point (14 atoms, 144 k-points, spin-polarised, light settings): 51 s on 16 vCPUs (Intel Xeon).", "r²SCAN single point with band energies (14 atoms, 320 k-points, bands at 364 k-points, spin-polarised): 4.3 min on 16 vCPUs (Intel Xeon).", "r²SCAN single point with density of states (14 atoms, 72 k-points, 576-point k-mesh for the density of states, spin-polarised): 23 s on 16 vCPUs (AMD EPYC).", "r²SCAN+SOC single point with density of states (14 atoms, 72 k-points, 576-point k-mesh for the density of states): 3.4 min on 16 vCPUs (AMD EPYC).", "Together these used 5.7 vCPU-hours."]}}